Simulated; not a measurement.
{"formula": "PdRhO4", "space_group": "Fdd2", "property": "band gap", "method": {"name": "HSE06, without phonons or spin–orbit coupling", "program": "dft", "known_error": "In our tests HSE06 and r²SCAN disagreed on which magnets are half-metals, as on Co₂MnSi and Co₂FeSi, and we have no test of one spin's gap against measurement."}, "notes": ["HSE06 exaggerates a metal's splitting of the spins, and can make a half-metal of one that really has no such gap, or no moments.", "The calculation keeps the crystal's symmetry, so it could miss a gap that needs orbitals or charges to order, or atoms to pair.", "Spin–orbit coupling, which is left out, can open a gap in a partly filled 4d or 5d shell.", "An atomic sphere holds only a third to three quarters of a 4d or 5d ion's spin.", "The remaining notes are on the crystal's structure and ground state.", "Without a U, r²SCAN can turn an insulating oxide or halide with moments into a metal.", "r²SCAN can give a metal moments that are too large, or that the real one lacks, and can choose the wrong order."], "caution": "The crystal's structure or ground state is in some doubt; see the notes after the results.", "values": {"band_gap_eV": 0.0, "gap_of_one_spin_eV": 1.45, "sizes_of_the_largest_moments_within_atomic_spheres_μB": {"Rh": 0.49, "O": 0.17}}, "structure": {"cell": {"a": 8.789, "b": 9.223, "c": 6.163}, "sites": [["Pd", "8a", 0, 0, 0], ["Rh", "8a", 0, 0, 0.5], ["O", "16b", 0.1134, 0.0841, 0.7474], ["O", "16b", 0.1192, 0.0737, 0.2515]], "relaxed_in": "r²SCAN", "starting_structure": "a calculated one from the Alexandria database"}, "ground_state": {"method": "r²SCAN", "program": "dft", "energy_above_hull_meV_per_atom": 10, "band_gap_eV": 0.0, "magnetic_order": "ferromagnetic"}, "notes_on_the_results": {"notes": ["It is a half-metal in HSE06: the majority spin has a gap of 1.45 eV, with the Fermi level about 0.6 eV above the gap's lower edge.", "In r²SCAN it is a half-metal too.", "The remaining notes are on the crystal's structure and ground state.", "The crystal's relaxation began in space group I4_1md with 12 atoms in the primitive cell, and didn't keep that symmetry.", "The ground state leaves out spin–orbit coupling, which is strong on Rh, and can change or remove the moments, and with them the order and any gap."]}, "run_times": {"this_property": ["HSE06 single point with band energies, 2 runs (12 atoms, 5×5×5 k-mesh, bands at 8 k-points, spin-polarised): 56 to 62 s each on 16 vCPUs.", "PBEsol+U single point, 6 runs (12 atoms, 3×3×3 k-mesh, spin-polarised): 6 to 10 s each on 4 vCPUs (AMD EPYC), summing to 46 s.", "PBEsol+U search for the lowest filling of the orbitals (12 atoms, 3×3×3 k-mesh, spin-polarised, light settings): 7 s on 4 vCPUs (AMD EPYC).", "Together these used 35 vCPU-minutes."]}}